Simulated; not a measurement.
{"formula": "SrCa2MgPd", "space_group": "P4/mmm", "property": "plasma frequency and Fermi velocity", "method": {"name": "r²SCAN", "program": "The DFT code and BoltzTraP2 26.3.1", "known_error": "In our tests on 28 metals, its plasma frequencies missed the measured ones by 13% in the median and were mostly too high, most of all in the magnets Fe and FeSn, at 1.7 and 2.6 times the measured."}, "notes": ["BoltzTraP2 interpolated the bands from 128 irreducible k-points. The sums over the Fermi surface are at 300 K, without spin–orbit coupling. The plasma frequency is Drude's, unscreened. All electrons are taken to have one mean free path λ, which isn't calculated. Correlations that make electrons heavier are left out.", "These are the figures of the magnetic order that is given, and can change much with that order.", "The remaining notes are on the crystal's structure and ground state.", "r²SCAN can give a metal moments that are too large, or that the real one lacks, and can choose the wrong order."], "values": {"plasma_frequency_eV": 3.55, "rms_fermi_velocity_1e5_m_per_s": 5.38, "resistivity_times_mean_free_path_1e-16_ohm_m2": 22.6, "lowest_plasma_frequency_eV": 3.42, "highest_plasma_frequency_eV": 3.79, "resistivity_times_mean_free_path_along_best_axis_1e-16_ohm_m2": 19.8, "resistivity_times_mean_free_path_along_worst_axis_1e-16_ohm_m2": 24.3, "spin_polarisation_of_current_percent": -12}, "structure": {"cell": {"a": 5.593, "c": 5.386}, "sites": [["Sr", "1a", 0, 0, 0], ["Ca", "2e", 0, 0.5, 0.5], ["Mg", "1c", 0.5, 0.5, 0], ["Pd", "1d", 0.5, 0.5, 0.5]], "relaxed_in": "r²SCAN", "starting_structure": "a calculated one from the Alexandria database"}, "ground_state": {"method": "r²SCAN", "program": "dft", "energy_above_hull_meV_per_atom": 86, "magnetic_order": "ferromagnetic"}, "notes_on_the_results": {"notes": ["The plasma frequency is 3.42 eV in the ab plane and 3.79 along c, with a root mean square of 3.55.", "The resistivity times λ is 24.3 × 10⁻¹⁶ Ω m² in the ab plane and 19.8 along c, with a harmonic mean of 22.6.", "The mean plasma frequency is 2.36 eV for the majority spin and 2.66 eV for the minority spin, which add in squares. In these sums the two spins have 0.24 and 0.32 states per eV and atom, with root-mean-square velocities of 5.48 and 5.31 × 10⁵ m/s. With one relaxation time, the current's spin polarisation is 12%, in favour of the minority spin."]}, "run_times": {"this_property": ["r²SCAN single point with band energies (5 atoms, 588 k-points, bands at 58 k-points, spin-polarised): 28 s on 4 vCPUs (AMD EPYC).", "r²SCAN single point with band energies, 2 runs (5 atoms, 588 k-points, spin-polarised): 13 s (bands at 128 k-points) and 18 s (bands at 320 k-points) on 16 vCPUs.", "BoltzTraP2, band interpolation and Boltzmann transport, 2 runs (5 atoms, 10 bands): 8 s (58 irreducible k-points) and 9 s (128 irreducible k-points) on 4 vCPUs (AMD EPYC).", "Together these used 11 vCPU-minutes."]}}